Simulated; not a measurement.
{"formula": "C32H26O8", "space_group": "P-1", "property": "band gap", "method": {"name": "HSE06, without phonons or spin–orbit coupling, but for the values that name the coupling", "program": "dft", "known_error": ""}, "notes": ["Coordinates of k are in the reciprocal axes of the conventional cell."], "structure": {"cell": {"a": 6.089, "b": 9.508, "c": 11.159, "alpha": 68.54, "beta": 80.27, "gamma": 85.92}, "sites": [["C", "2i", 0.0396, 0.0689, 0.1143], ["C", "2i", 0.0552, 0.7664, 0.6334], ["C", "2i", 0.0668, 0.2254, 0.7148], ["C", "2i", 0.0884, 0.2169, 0.0256], ["C", "2i", 0.0759, 0.6742, 0.9991], ["C", "2i", 0.1537, 0.8097, 0.2214], ["C", "2i", 0.1831, 0.9677, 0.8197], ["C", "2i", 0.2045, 0.9535, 0.1379], ["C", "2i", 0.2367, 0.86, 0.5326], ["C", "2i", 0.2328, 0.1178, 0.7336], ["C", "2i", 0.2357, 0.3859, 0.364], ["C", "2i", 0.2944, 0.7089, 0.9323], ["C", "2i", 0.3008, 0.4271, 0.568], ["C", "2i", 0.3469, 0.8516, 0.8439], ["C", "2i", 0.3624, 0.4464, 0.4361], ["C", "2i", 0.4367, 0.4779, 0.6326], ["H", "2i", 0.0604, 0.1672, 0.3219], ["H", "2i", 0.0389, 0.5625, 0.071], ["H", "2i", 0.1193, 0.674, 0.7113], ["H", "2i", 0.1671, 0.9478, 0.4537], ["H", "2i", 0.2569, 0.2422, 0.974], ["H", "2i", 0.2785, 0.7206, 0.2373], ["H", "2i", 0.3336, 0.9133, 0.5778], ["H", "2i", 0.3472, 0.789, 0.4907], ["H", "2i", 0.3732, 0.9803, 0.0873], ["H", "2i", 0.4024, 0.1462, 0.6849], ["H", "2i", 0.4241, 0.6227, 0.951], ["H", "2i", 0.4831, 0.4998, 0.7863], ["H", "2i", 0.516, 0.8767, 0.7928], ["O", "2i", 0.0681, 0.2979, 0.4351], ["O", "2i", 0.0954, 0.3742, 0.6343], ["O", "2i", 0.2888, 0.4116, 0.2465], ["O", "2i", 0.3664, 0.4548, 0.7587]], "relaxed_in": "r²SCAN+rVV10", "starting_structure": "a measured one from the Crystallography Open Database"}, "values": {"band_gap_eV": 2.48, "gap_type": "indirect", "valence_top_at": "zone-boundary point k = (0, 0, 0.5)", "conduction_bottom_at": "zone-boundary point k = (0.5, 0.5, 0.5)", "least_direct_gap_eV": 2.53, "least_direct_gap_at": "zone-boundary point k = (0.5, 0, 0)", "band_gap_with_spin_orbit_eV": 2.49}, "ground_state": {"method": "r²SCAN+rVV10", "program": "dft", "energy_above_hull_meV_per_atom": 207, "band_gap_eV": 1.84, "magnetic_order": "none"}, "notes_on_the_results": {"notes": ["The gap with spin–orbit coupling is HSE06's, plus the 0.01 eV that the coupling adds to the gap in r²SCAN on this structure."]}, "run_times": {"this_property": ["HSE06 single point with band energies (66 atoms, 20 k-points, bands at 6 k-points): 49 s on 32 vCPUs (Intel Xeon).", "r²SCAN single point, 2 runs (66 atoms): 13 s (16 k-points) and 24 s (72 k-points) on 16 vCPUs (Intel Xeon).", "r²SCAN single point with band energies, 2 runs (66 atoms, 16 k-points): 33 s (bands at 51 k-points) and 49 s (bands at 82 k-points) on 16 vCPUs (Intel Xeon).", "r²SCAN+SOC single point with band energies (66 atoms, 16 k-points, with a search for the band edges over many further k-points): 45 s on 16 vCPUs (Intel Xeon).", "Together these used 70 vCPU-minutes.", "Of these, the runs added for a study of the band edges with spin–orbit coupling (methods run: r²SCAN, r²SCAN+SOC) used 44 vCPU-minutes.", "A calculation may also rest on runs that weren't added for it."]}}